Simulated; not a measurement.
{"formula": "MgSn2O5", "space_group": "Cmcm", "property": "point defect", "of": {"defect": "Mg on Sn's site"}, "method": {"name": "r²SCAN supercell at one k-point, searched from several starting structures in PBEsol, relaxed in VASP, given its energies by single points in our DFT code, corrected for its size, and set against HSE06's band edges", "program": "VASP 6.6.1 for the supercells' structures, with our DFT code for their energies, our DFT code for the band edges and the permittivity, and pydefect 0.10.1 for the correction", "known_error": "This sort of defect wasn't checked systematically, but donors' levels deeper than 0.1 eV were 0.4 eV from measured ones on average, and anion vacancies' 0.6 eV; formation energies were 0.5 eV off for Schottky and Frenkel pairs, nearly all in halides, and a like calculation of neutral oxygen vacancies was 0.8 eV off. All those tests but the oxygen vacancies' had VASP's energies for the supercells, and not our DFT code's. The cells weren't relaxed again in our DFT code, which would usually change the energies only slightly. A capture's relaxation and emission peak are more sensitive to that."}, "notes": ["Charges from +2 to −2 were calculated, in a supercell of 80 atoms whose images lie 10.2 Å apart. There, at one mean-value k-point, away from Γ, VASP relaxed 17 defect structures with PBEsol, and then, with r²SCAN, the best at each charge that the defect held. A relaxation stops, often at its first step in the second functional, once it is predicted to gain under 4 meV more in the first or 8 meV in the second, and that gain is counted. One that runs out of steps may have up to 50 meV left. The size correction (after Kumagai and Oba) uses a static permittivity of 8.1 to 10.8 by axis.", "This Mg has no valence electron left to give once the defect's charge is −2, so at 0 the further holes are on the host's atoms. Only the nearest neighbours are listed, so longer bonds may be left out. HSE06 often makes so wide a gap too narrow, by a few tenths of an eV or, in the widest, by over 2 eV, so levels may lie further from one edge or both than is given, and one just inside the true gap may be missed. The edges' error also passes into the formation energies of charged states, and of those with a shallow or localised carrier.", "The remaining notes are on the crystal's structure and ground state.", "The gap in r²SCAN is typically 20 to 30% too narrow, by our tests."], "caution": "Some of these results are doubtful; see the notes after them.", "values": {"host_band_gap_eV": 3.6, "stable_charges": [0, -1, -2], "further_charges_may_be_stable": true, "transition_levels": [{"charges": "0/-1", "above_valence_band_eV": 1.84, "below_conduction_band_eV": 1.76}, {"charges": "-1/-2", "above_valence_band_eV": 2.2, "below_conduction_band_eV": 1.4}], "formation_energy_with_fermi_level_at_valence_band_top_eV": {"0": 2.81, "-1": 4.65, "-2": 6.85}, "formation_energy_with_fermi_level_in_mid_gap_eV": 2.81, "growth_for_these_energies": {"favours_the_defect": "most", "chemical_potentials_from_elements_at_0_K_eV": {"Mg": -4.88, "Sn": -3.41}, "in_equilibrium_with": ["the phases into which the crystal would decompose, in its place", "O₂ gas at 1000 K and 1 bar", "solid SnO₂ from the Materials Project", "solid Mg₂SnO₄ from Alexandria"]}, "opposite_growth": {"chemical_potentials_from_elements_at_0_K_eV": {"Mg": -3.18, "Sn": 0.0}, "in_equilibrium_with": ["the phases into which the crystal would decompose, in its place", "elemental Sn", "solid SnO₂ from the Materials Project", "solid Mg₂SnO₄ from Alexandria"], "adds_to_formation_energy_eV": 1.7}, "unpaired_electrons": {"0": 0, "-1": 1, "-2": 0}, "capture_of_a_carrier": {"charge_before": -1, "captures": "hole", "zero_phonon_line_eV": 1.84, "relaxation_energy_eV": null, "mean_phonon_energy_meV": null, "huang_rhys_factor": null, "classical_barrier_to_nonradiative_capture_eV": null, "emission_peak_if_radiative_eV": null, "emission_width_at_300_K_eV": null}}, "structure": {"cell": {"a": 3.941, "b": 10.319, "c": 10.214}, "sites": [["Mg", "4c", 0, 0.1877, 0.25], ["Sn", "8f", 0, 0.1356, 0.5666], ["O", "4c", 0, 0.7745, 0.25], ["O", "8f", 0, 0.0516, 0.1151], ["O", "8f", 0, 0.3059, 0.0642]], "relaxed_in": "r²SCAN", "starting_structure": "a calculated one from the Materials Project"}, "ground_state": {"method": "r²SCAN", "program": "our DFT code", "energy_above_hull_meV_per_atom": 57, "magnetic_order": "none"}, "notes_on_the_results": {"notes": ["Aligned by the mean electrostatic potential, HSE06's valence-band top lies 0.76 eV below r²SCAN's, and its conduction-band bottom 0.21 eV above r²SCAN's, whose gap is 2.62 eV with the supercell's settings. These values leave out spin–orbit coupling, which hardly changes the ground state's gap. Unless it is said below, a deep level stays put while those edges move, so its depth changes by that edge's shift.", "The formation energies and levels are from single points in our DFT code with r²SCAN, at the same k-point, on the structures that VASP relaxed: the perfect cell's and the defect's at charges of +1, 0, −1 and −2. The elements' energies are our DFT code's too, as the chemical potentials are. The structures, the spins, the orbitals that decide which states count and the relaxation that follows a capture are VASP's. So are r²SCAN's own gap and band edges above, and the energy by which the perfect crystal traps a carrier, which therefore compares only roughly with the energies here. Any other structure's energy is VASP's, plus the two codes' difference at the nearest of those charges.", "At a charge of −2, it has 6 O at 1.99 to 2.33 Å, where Sn had 6 O at 1.99 to 2.21 Å. At a charge of −1, with one unpaired electron and 63% of the atoms' spin on one O, it has 5 O at 1.97 to 2.24 Å, where Sn had 6 O at 1.99 to 2.21 Å (of which 1 O is now 2.43 Å away). At a charge of 0, it has 5 O at 1.96 to 2.19 Å, where Sn had 6 O at 1.99 to 2.21 Å (of which 1 O is now 3.04 Å away), and one O atom has moved 0.8 Å away from the defect's site, and two O have formed a bond of 1.52 Å. At a charge of +1, with one unpaired electron and 59% of the atoms' spin on three O, it has 5 O at 1.98 to 2.16 Å, where Sn had 6 O at 1.99 to 2.21 Å (of which 1 O is now 2.96 Å away), and 2 O atoms have moved 0.7 to 0.8 Å off their sites, and two O have formed a bond of 1.45 Å.", "These energies put the crystal 57 meV per atom above its competing phases of other formulas, so it is taken as level with them, which narrows the chemical potentials' range or fixes them.", "At a charge of −1 the defect can capture a hole from the valence-band top, which frees 1.84 eV. The energy that the atoms then give to phonons is uncertain, since before they move the captured carrier may lie partly in a band, so it isn't given, and nor is what follows from it. Any error in HSE06's gap passes into these energies. The hole is taken from its band's edge, though by this method it first traps itself in this crystal, by 0.78 eV, which would lower the zero-phonon line by as much.", "At a charge of +1, but for the move of the valence-band top to HSE06's, holes are bound hardly more deeply than in the perfect crystal, if at all, and may lie on the host. So that charge isn't counted. Whether a charge more positive than 0 is stable isn't known, since that turns on an energy that this method can't give.", "These numbers aren't settled, and are only for information. With the Fermi level at the valence-band top, the formation energy came out at 2.07 eV at a charge of +1. Counted from the valence-band top, the runs put the level (+1/0) at 0.74 eV.", "O₂ is taken as no richer than at 1000 K and 1 bar, and all else is at 0 K. With the Fermi level less than 0.18 eV below the conduction-band bottom its energy is below zero, so it would form until it had pushed the Fermi level back. No growth is in equilibrium with so unstable a crystal. Its own atoms' chemical potentials are on average 0.06 eV higher than those that are used, and one element's may be many times that, which would shift the formation energies, but not the levels."]}, "run_times": {"this_property": ["Our DFT code, r²SCAN single point, 6 runs: from 13 s (16 atoms, 48 k-points) to 5.3 min (80 atoms, 1 k-point, spin-polarised, charged cell) on 4 vCPUs (Intel Xeon), summing to 12 min.", "Our DFT code, HSE06 single point with band energies (16 atoms, 81 k-points, bands at 3 k-points): 86 s on 16 vCPUs (AMD EPYC).", "Our DFT code, r²SCAN single point with band energies (16 atoms, 96 k-points, bands at 4 k-points): 8 s on 4 vCPUs (Intel Xeon 6975P-C).", "Our DFT code, r²SCAN DFPT Γ-point phonons, permittivity and Born charges with their ground state (16 atoms, 80 k-points, further k-points of its own for the field's response): 88 s on 4 vCPUs (Intel Xeon 6975P-C).", "pydefect, finite-size charge corrections, 19 runs: 2 to 4 s each on 4 vCPUs (AMD EPYC), summing to 48 s.", "Its runs, timed or not, include those on the perfect crystal, and any on an element, but not those behind its hull of competing phases."]}}